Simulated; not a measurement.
{"formula": "K2SeBr6", "space_group": "P4/mnc", "property": "point defect", "of": {"defect": "Br vacancy", "site": ["Br", "8h", 0.2053, 0.2957, 0]}, "method": {"name": "HSE06 supercell at one k-point, with the atoms held where r²SCAN+rVV10 left them after a search in PBEsol, and corrected for its size", "program": "VASP 6.6.1, with our DFT code for the band gap and the permittivities, our DFT code for the step to the valence-band top, and pydefect 0.10.1 for the correction", "known_error": "Seven anion vacancies' levels were 0.5 eV from measured ones on average. Any check of this hybrid's levels against measurement, here or in the notes, used r²SCAN's step from the supercell's highest filled level to the valence-band top. None was repeated with the hybrid's own step, which is used here. That step is calculated in our DFT code, and is taken to be the same in VASP."}, "notes": ["The remaining notes are on the crystal's structure and ground state.", "The gap of a halide in r²SCAN+rVV10 is typically 25 to 35% too narrow, by our tests."], "caution": "Some of these results are doubtful; see the notes after them.", "values": {"host_band_gap_eV": 2.48, "stable_charges": [1, 0, -1], "transition_levels": [{"charges": "+1/0", "above_valence_band_eV": 1.28, "below_conduction_band_eV": 1.2}, {"charges": "0/-1", "above_valence_band_eV": 1.67, "below_conduction_band_eV": 0.81}]}, "structure": {"cell": {"a": 7.163, "c": 10.763}, "sites": [["K", "4d", 0, 0.5, 0.25], ["Se", "2a", 0, 0, 0], ["Br", "4e", 0, 0, 0.2403], ["Br", "8h", 0.2053, 0.2957, 0]], "relaxed_in": "r²SCAN+rVV10", "starting_structure": "a calculated one from the Materials Cloud three-dimensional crystals database, as copied in the data set Massive Atomic Diversity"}, "ground_state": {"method": "r²SCAN+rVV10", "program": "our DFT code", "energy_above_hull_meV_per_atom": 0, "magnetic_order": "none"}, "notes_on_the_results": {"notes": ["Charges from +1 to −1 were calculated, in a supercell of 54 atoms whose images lie 10.1 Å apart. There, at one mean-value k-point, away from Γ, VASP relaxed six defect structures with PBEsol, and then, with r²SCAN+rVV10, the best at each charge that the defect held. A relaxation stops, often at its first step in the second functional, once it is predicted to gain under 4 meV more in the first or 8 meV in the second, and that gain is counted. One that runs out of steps may have up to 50 meV left. The size correction (after Kumagai and Oba) uses a static permittivity of 7.9 to 10.6 by axis. Of two sites it is on the one that is lowest at a charge of +1, by 0.23 eV in PBEsol. Its other charges were started only there, and on another site its levels may differ.", "VASP then ran HSE06 on three of the defect's structures and on the perfect cell, with the atoms held. Those are the states that were stable in r²SCAN or might become so, and the hybrid hasn't tested any other charge. The valence-band top is the perfect cell's highest level, moved by HSE06's own step from its k-point to the true top, and the gap of 2.5 eV is HSE06's by our DFT code. The step from the perfect cell's highest filled level to the valence-band top is 0.17 eV, by two HSE06 runs in our DFT code on r²SCAN+rVV10's structures: the perfect supercell at its one k-point, and the crystal's own cell on a k-mesh. Having only one k-point shifts that level, usually downwards through the exact exchange, and counting the step from it cancels that error.", "As the Fermi level rises through the gap, the defect's charge goes from +1 to 0, then −1. (+1/0) lies 1.28 eV above the valence-band top and 1.20 eV below the conduction-band bottom. (0/−1) lies 1.67 eV above the valence-band top and 0.81 eV below the conduction-band bottom.", "Counting from the valence-band top, the study from r²SCAN+rVV10's energies, in the same gap, has (+1/0) at 1.23 eV; (0/−1) at 1.68 eV.", "At a charge of +1, its nearest Se (at first 2.58 Å away) moves about 0.25 Å outwards. At a charge of 0, with one unpaired electron and 94% of the atoms' spin on one Se and one Br, its nearest Se (at first 2.58 Å away) moves about 0.2 Å inwards. At a charge of −1, its nearest Se (at first 2.58 Å away) moves about 0.5 Å inwards.", "HSE06 often makes so wide a gap too narrow, by a few tenths of an eV or, in the widest, by over 2 eV, so levels may lie further from one edge or both than is given, and one just inside the true gap may be missed.", "Another form of this crystal is 2 meV per atom lower, so this one may be unstable to a distortion that this supercell can't hold."]}, "run_times": {"this_property": ["Our DFT code, r²SCAN single point, 2 runs (18 atoms): 12 s (36 k-points) and 15 s (72 k-points) on 4 vCPUs (AMD EPYC).", "Our DFT code, r²SCAN single point with band energies (18 atoms, 36 k-points, bands at 30 k-points): 11 s on 16 vCPUs (AMD EPYC).", "Our DFT code, r²SCAN single point with band energies (18 atoms, 36 k-points, bands at 13 k-points): 17 s on 4 vCPUs (AMD EPYC).", "Our DFT code, HSE06 single point (18 atoms, 32 k-points): 50 s on 32 vCPUs (Intel Xeon).", "Our DFT code, r²SCAN single point with band energies (18 atoms, 32 k-points, bands at 4 k-points): 13 s on 4 vCPUs (Intel Xeon).", "Our DFT code, r²SCAN DFPT Γ-point phonons, permittivity and Born charges with their ground state (18 atoms, 36 k-points, further k-points of its own for the field's response): 88 s on 16 vCPUs (Intel Xeon).", "pydefect, finite-size charge corrections, 7 runs: 2 to 3 s each on 4 vCPUs, summing to 15 s.", "Our DFT code, HSE06 single point of the perfect supercell for the step to the valence-band top (54 atoms, 1 k-point): 12 s on 16 vCPUs (Intel Xeon).", "Our DFT code, HSE06 single point with band edges for the step to the valence-band top (18 atoms, 48 k-points): 12 s on 16 vCPUs (Intel Xeon).", "Its runs, timed or not, include those on the perfect crystal, and the semilocal search for the defect's structures."]}}